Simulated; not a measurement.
{"formula": "C7H9N3S", "space_group": "P2_1/c", "property": "relaxed structure and formation energy", "method": {"name": "r²SCAN+rVV10", "program": "dft", "known_error": "On molecular and organic crystals with hydrogen in our tests, none with a Hubbard U, it put 14 formation energies 0.1 eV per atom below their measured enthalpies, and made volumes 5% too small, on average. Its competing phases and elements may have used any of our builds. Put on one zero, their energies agreed within 0.13 meV per atom in nine of ten, but about one magnetic run in fifty ended in another state."}, "notes": ["The hull is built from a list of measured and predicted phases of these elements, in the same method. Most of those were relaxed by a learned potential and then loosely by DFT, which in a few left the potential's cell as it was.", "The formation energy leaves out zero-point energy, which matters with so much hydrogen, and in our tests those of compounds rich in N–H bonds lay 0.06 to 0.19 eV per atom below their measured enthalpies.", "The cohesive energy is relative to free atoms, and not to free molecules.", "An organic compound can lie far above the hull and still keep, since its bonds change only over high barriers.", "The groups are judged by their atoms' distances, and leave out bonds to metals.", "A label such as C1 counts that element's sites, in the structure's order.", "The formation energy is relative to graphite, H₂ molecules, N₂ molecules and orthorhombic S₈.", "Our list of phases has no other structure of this formula, so none was compared.", "In a crystal of molecules, the gap in r²SCAN+rVV10 was typically 35 to 45% narrower than by G₀W₀ in our tests."], "structure": {"cell": {"a": 11.67, "b": 5.447, "c": 12.202, "beta": 89.13}, "sites": [["C", "4e", 0.0772, 0.1099, 0.1686], ["C", "4e", 0.0849, 0.2153, 0.5855], ["C", "4e", 0.1396, 0.138, 0.2638], ["C", "4e", 0.1548, 0.0108, 0.5985], ["C", "4e", 0.2102, 0.1575, 0.776], ["C", "4e", 0.2174, 0.5187, 0.1936], ["C", "4e", 0.3529, 0.2304, 0.4132], ["H", "4e", 0.0226, 0.5495, 0.6603], ["H", "4e", 0.0371, 0.2388, 0.5107], ["H", "4e", 0.1336, 0.0028, 0.3288], ["H", "4e", 0.163, 0.6262, 0.0343], ["H", "4e", 0.2725, 0.6764, 0.2048], ["H", "4e", 0.2654, 0.5432, 0.4131], ["H", "4e", 0.3284, 0.0576, 0.1419], ["H", "4e", 0.4186, 0.6242, 0.5783], ["H", "4e", 0.4576, 0.1876, 0.545], ["N", "4e", 0.2713, 0.1211, 0.8737], ["N", "4e", 0.3539, 0.5024, 0.5662], ["N", "4e", 0.3991, 0.1993, 0.0082], ["S", "4e", 0.4023, 0.5238, 0.8477]], "relaxed_in": "r²SCAN+rVV10", "before_relaxation": {"source": "a measured one from the Crystallography Open Database", "space_group": "P2_1/c", "cell": {"a": 11.923, "b": 5.489, "c": 12.379, "beta": 91.53}, "sites": [["C", "4e", 0.0774, 0.1195, 0.169], ["C", "4e", 0.0875, 0.2115, 0.5869], ["C", "4e", 0.1386, 0.1471, 0.2649], ["C", "4e", 0.158, 0.0137, 0.6009], ["C", "4e", 0.21, 0.1551, 0.7783], ["C", "4e", 0.2198, 0.5144, 0.1965], ["C", "4e", 0.3526, 0.2346, 0.4161], ["H", "4e", 0.0284, 0.5158, 0.6595], ["H", "4e", 0.046, 0.2315, 0.5209], ["H", "4e", 0.1316, 0.0311, 0.3213], ["H", "4e", 0.1641, 0.6033, 0.0448], ["H", "4e", 0.2687, 0.6498, 0.2058], ["H", "4e", 0.275, 0.515, 0.407], ["H", "4e", 0.334, 0.051, 0.131], ["H", "4e", 0.413, 0.612, 0.577], ["H", "4e", 0.453, 0.207, 0.5406], ["N", "4e", 0.2708, 0.1205, 0.8776], ["N", "4e", 0.356, 0.5007, 0.5685], ["N", "4e", 0.3989, 0.1998, 0.0113], ["S", "4e", 0.4009, 0.5112, 0.8498]]}}, "values": {"formation_energy_eV_per_atom": -0.03, "energy_above_hull_meV_per_atom": 206, "cohesive_energy_eV_per_atom": 4.65, "band_gap_eV": 3.46, "gap_is_direct": false, "least_direct_gap_eV": 3.52, "density_g_per_cm3": 1.43, "volume_Å3_per_atom": 9.69, "magnetic_order": "none", "covalent_groups_of_non_metals_per_formula_unit": {"C7H9N3S": 1}, "dimensions_of_bonding": 0, "is_polar": false, "nearest_neighbours_Å": {"H–N": 1.02, "C–H": 1.08, "C–N": 1.34, "C–C": 1.39, "C–S": 1.7}, "neighbours": {"C1, C2, C3, C4 and C6": "1 H at 1.08 Å and 2 C at 1.39 Å (C–C–C 120°)", "C5": "2 C at 1.39 Å and 1 N at 1.41 Å", "C7": "2 N at 1.34 Å (116° apart) and 1 S at 1.70 Å", "H1, H2, H3, H4 and H5": "1 C at 1.08 Å", "H6": "1 N at 1.02 Å, facing 1 S at 2.95 Å (N–H···S 123°), with 1 N to the side at 2.16 Å (N–H···N 107°)", "H7": "1 N at 1.02 Å, facing 1 S at 2.70 Å (N–H···S 134°)", "H8": "1 N at 1.02 Å, facing 1 N at 2.39 Å (N–H···N 135°)", "H9": "1 N at 1.03 Å, facing 1 S at 2.29 Å (N–H···S 165°)", "N1": "1 H at 1.02 Å and 2 C at 1.34 and 1.41 Å (C–N–C 126°)", "N2": "2 H at 1.02 Å (106° apart) and 1 N at 1.41 Å", "N3": "1 H at 1.03 Å, 1 C at 1.34 Å and 1 N at 1.41 Å (C–N–N 120°)", "S": "1 C at 1.70 Å"}, "lowest_mixture_of_other_formulas": [{"formula": "(NH4)2S", "space_group": "Fm-3m", "share_of_atoms": 0.55, "formation_energy_eV_per_atom": -0.377, "structure_is_from": "OQMD"}, {"formula": "C", "share_of_atoms": 0.325}, {"formula": "C3H6N6", "space_group": "P2_1/c", "share_of_atoms": 0.125, "formation_energy_eV_per_atom": -0.23}], "energy_above_that_mixture_meV_per_atom": 206}, "measured": ["Measured at 150 K: a = 11.923 Å, b = 5.489 Å, c = 12.379 Å and β = 91.53° (Lynch and McClenaghan, Acta Crystallographica C, 2000; COD 2011650). The relaxed volume is 4.2% smaller. In the measured cell, the relaxed fractional coordinates put every atom but H within 0.08 Å of its measured place, and every H within 0.21 Å. A measured place of H is often rough, above all where it was found with X-rays, which hardly see H and put it too near the atom that it is bonded to."], "notes_on_the_results": {"notes": ["DFT reaches this structure both by itself and after a learned potential has taken the relaxation's first steps. No distortion of lower symmetry was looked for, except any that an order of spins or orbitals brings, so the crystal may be unstable against one.", "The strongest bonds, judged by their lengths, form separate C₇H₉N₃S groups, and the shortest contact between those is H–S at 2.29 Å. Between atoms other than H it is N–N at 3.19 Å.", "No moments survive from a start with parallel spins.", "The band gap is indirect, from a point near k = (0, 0.33, 0) to a point near k = (0.26, 0, 0.32). The least direct gap lies at a point near k = (0.26, 0, 0.21). Here k is in the reciprocal axes of the conventional cell."]}, "run_times": {"relaxation_and_ground_state": ["The learned potential PET-MAD, first guess at the structure, which DFT may not use (80 atoms): 36 s on 4 vCPUs (Intel Xeon).", "r²SCAN+rVV10 single point, 2 runs (80 atoms, 12 k-points, spin-polarised): 18 to 21 s each on 16 vCPUs (AMD EPYC).", "r²SCAN+rVV10 relaxation, 4 runs (80 atoms): from 19 s (8 k-points, 7 steps) to 49 s (12 k-points, 15 steps) on 16 vCPUs (AMD EPYC), summing to 2.2 min.", "r²SCAN+rVV10 single point with band energies, 4 runs (80 atoms, 12 k-points): from 12 s (bands at 10 k-points) to 27 s (bands at 47 k-points) on 16 vCPUs (AMD EPYC), summing to 83 s.", "Together these used 70 vCPU-minutes."]}}